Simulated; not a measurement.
{"formula": "Y4Cu3In", "space_group": "R-3m", "property": "Bader charges", "method": {"name": "r²SCAN, with Bader's analysis of the density", "program": "our DFT code", "known_error": "In our tests on over 100 crystals, our DFT code's and VASP's mean charges of an element differed by 0.01 e in the median, and by about 0.3 e at most, in perchlorates, where our DFT code's match a calculation with all the electrons."}, "notes": ["Sites are numbered by element in the order of the structure's list, and are given only where an element's atoms differ by 0.05 e or more.", "A Bader charge is not an oxidation state: in a salt it's usually smaller, and in an alloy it also counts how the atoms share the space.", "Our own script averages the atoms' charges, and gives any maximum of the density on a bond between two like atoms of a non-metal or metalloid to those atoms.", "Electrons between the atoms, as in an electride, count as an atom's unless the density has a maximum there."], "values": {"mean_charges_e": {"Y": 1.5, "Cu": -1.5, "In": -1.52}, "charges_of_unlike_sites_e": {"Cu1": -1.73, "Cu2": -1.38}, "mean_basin_volumes_Å3": {"Y": 17.2, "Cu": 25.8, "In": 32.4}}, "structure": {"cell": {"a": 5.017, "c": 24.553}, "sites": [["Y", "6c", 0, 0, 0.118], ["Y", "6c", 0, 0, 0.369], ["Cu", "3a", 0, 0, 0], ["Cu", "6c", 0, 0, 0.2457], ["In", "3b", 0, 0, 0.5]], "relaxed_in": "r²SCAN", "starting_structure": "a calculated one from the Alexandria database"}, "ground_state": {"method": "r²SCAN", "program": "our DFT code", "energy_above_hull_meV_per_atom": 54, "magnetic_order": "none"}, "run_times": {"this_property": ["Our DFT code, r²SCAN single point with Bader charges (8 atoms, 500 k-points): 19 s on 4 vCPUs (AMD EPYC)."]}}